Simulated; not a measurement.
{"formula": "Zr3Au2In", "space_group": "P4/mmm", "property": "relaxed structure and formation energy", "method": {"name": "r²SCAN", "program": "our DFT code", "known_error": "On alloys and other crystals with few anions or none in our tests, it missed measured formation enthalpies by 0.05 eV per atom and volumes by 1.5% on average. Its competing phases and elements may have used any of our builds. Put on one zero, their energies agreed within 0.13 meV per atom in nine of ten, but about one magnetic run in fifty ended in another state."}, "notes": ["A learned potential took the relaxation's first steps, and DFT finished it. No distortion of lower symmetry was looked for, except any that an order of spins or orbitals brings, so the crystal may be unstable against one.", "The values with spin–orbit coupling rest on a further run, with no atom moved and the spins started along c. All the others leave it out. In our tests on six compounds, our DFT code and VASP differed by 0.01 eV per atom on average in the coupling's effect on the formation energy.", "The hull is built from a list of measured and predicted phases of these elements, in the same method. Most of those were relaxed by a learned potential and then loosely by DFT, which in a few left the potential's cell as it was.", "In our tests the cohesive energies of 22 transition metals missed by 0.4 eV per atom on average, and a compound carries its elements' errors in proportion.", "The states at the Fermi level are averaged over about 0.1 eV.", "A label such as Zr1 counts that element's sites, in the structure's order.", "The formation energy is relative to ω-Zr (lower in r²SCAN than its usual form), fcc Au and tetragonal In.", "Our list of phases has no other structure of this formula, so none was compared."], "caution": "Some of these results are doubtful; see the notes after them.", "values": {"formation_energy_eV_per_atom": -0.5, "energy_above_hull_meV_per_atom": 45, "cohesive_energy_eV_per_atom": 4.89, "band_gap_eV": 0.0, "states_at_fermi_level_per_eV_per_atom": 0.8, "unenhanced_sommerfeld_coefficient_mJ_per_K2_per_mol_of_atoms": 1.89, "density_g_per_cm3": 10.65, "volume_Å3_per_atom": 20.34, "magnetic_order": "ferrimagnetic", "kind_of_order_is_decided_in_this_method": false, "net_moment_μB_per_formula_unit": 0.06, "formation_energy_with_spin_orbit_eV_per_atom": -0.525, "band_gap_with_spin_orbit_eV": 0.0, "states_at_fermi_level_with_spin_orbit_per_eV_per_atom": 0.75, "dimensions_of_bonding": 3, "is_polar": false, "nearest_neighbours_Å": {"Zr–Au": 2.98, "In–In": 3.13}, "neighbours": {"Zr1": "8 Au at 2.99 Å and 4 Zr at 3.13 Å [cuboctahedron]", "Zr2": "4 Au at 2.98 Å, 4 Zr at 3.13 Å and 4 In at 3.14 Å [cuboctahedron]", "Au": "8 Zr (4 at 2.98 and 4 at 2.99 Å) and 4 Au at 3.13 Å [cuboctahedron]", "In": "4 In at 3.13 Å and 8 Zr at 3.14 Å [cuboctahedron]"}, "lowest_mixture_of_other_formulas": [{"formula": "ZrAu", "space_group": "P4/nmm", "share_of_atoms": 0.4, "formation_energy_eV_per_atom": -0.599, "structure_is_by_analogy": true}, {"formula": "Zr2Au2In", "space_group": "P4_2/mnm", "share_of_atoms": 0.333, "formation_energy_eV_per_atom": -0.615, "structure_is_from": "the Materials Project"}, {"formula": "Zr5In3", "space_group": "I4/mcm", "share_of_atoms": 0.267, "formation_energy_eV_per_atom": -0.375, "structure_is_by_analogy": true}], "energy_above_that_mixture_meV_per_atom": 45}, "structure": {"cell": {"a": 3.125, "c": 12.491}, "sites": [["Zr", "1a", 0, 0, 0], ["Zr", "2g", 0, 0, 0.3214], ["Au", "2h", 0.5, 0.5, 0.1616], ["In", "1d", 0.5, 0.5, 0.5]], "relaxed_in": "r²SCAN", "before_relaxation": {"source": "a calculated one from the Alexandria database", "space_group": "P4/mmm", "cell": {"a": 3.146, "c": 12.498}, "sites": [["Zr", "1a", 0, 0, 0], ["Zr", "2g", 0, 0, 0.3222], ["Au", "2h", 0.5, 0.5, 0.1621], ["In", "1d", 0.5, 0.5, 0.5]]}}, "notes_on_the_results": {"notes": ["The magnetic order is undecided, since the lowest states are too close to rank with confidence. DFT often gives a metal weak moments that the real one lacks, so this one's may not be real."]}, "run_times": {"relaxation_and_ground_state": ["The learned potential PET-MAD, first guess at the structure, which DFT may not use (6 atoms): 10 s on 4 vCPUs (AMD EPYC).", "Our DFT code, r²SCAN single point, 10 runs: from 7 s (6 atoms, 256 k-points, light settings) to 65 s (12 atoms, 128 k-points, spin-polarised, light settings) on 4 vCPUs (AMD EPYC), summing to 5.1 min.", "Our DFT code, r²SCAN relaxation, 4 runs (6 atoms): from 9 s (726 k-points, 5 steps) to 32 s (726 k-points, spin-polarised, 7 steps) on 16 vCPUs (AMD EPYC), summing to 71 s.", "Our DFT code, r²SCAN single point with band energies (6 atoms, 726 k-points, bands at 198 k-points, spin-polarised): 40 s on 16 vCPUs (AMD EPYC).", "Our DFT code, r²SCAN single point with density of states (6 atoms, 243 k-points, 1,944-point k-mesh for the density of states, spin-polarised): 11 s on 16 vCPUs (AMD EPYC).", "Our DFT code, r²SCAN+SOC single point with density of states (6 atoms, 243 k-points, 1,944-point k-mesh for the density of states): 71 s on 16 vCPUs (AMD EPYC).", "Together these used 72 vCPU-minutes."]}}